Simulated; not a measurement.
{"material": "amorphous SiO₂/largely crystalline HfO₂ with an oxide layer of 50% Ca and 50% Ga", "family": "dipole layers between amorphous silica and largely crystalline hafnia", "design": {"dopant": "Ca", "codopant": "Ga", "share": 50}, "added_cations_1e14_per_cm2": {"Ca": 3.63, "Ga": 3.63}, "method": "Learned potentials made this structure. NEP89 quenched the two films, and PET-MAD relaxed them, and then, with every mass set to 25 u, melted the middle of the stack at 5000 K, held it at 3200 K for 4.5 ps, cooled it to 1400 K in 9 ps and then to 100 K, and relaxed it. r²SCAN at 500 eV (PAW, Γ point, dipole correction) then relaxed it for up to 12 steps, towards 0.12 eV/Å. Atoms tagged 0 stayed where the potentials put them, and those tagged 2 moved as one body. The undoped stacks' and crystalline oxides' values were calculated beforehand in the DFT code, with the same PAW files. A threshold shift is the vacuum step of a blank, which is the same stack with a layer of HfO₂, less this stack's.", "check_against_measurements": "This method missed its check: for six elements, differences between mean shifts were 0.32 V off, where 0.25 was allowed and predicting no change gives 0.44. That supports a large change's direction, and not its size. The other quantities are unchecked. No measured shift was compared for Ca. No measured shift was compared for Ga.", "limits": "There is no silicon channel, gate metal or fixed charge, and the layer was put at the interface by hand. The potentials have no explicit long-range electrostatics. PET-MAD's energies favour large dipoles more than r²SCAN's do, so it probably exaggerates differences between layers. The slab's free faces can set its gap. The melt's height is fixed by an assumed volume for each oxide, which the added thickness mostly repeats.", "note": "This is one small glass. Its step scatters from glass to glass by 0.6 to 1.2 V, depending on the layer, so only the mean of many is a prediction. A state's shares are as the DFT code divides it among the atoms, and another division would give other shares.", "zero_of_the_shifts": "The blank only adds HfO₂ to HfO₂, which should shift nothing, yet its vacuum step lies 0.26 ± 0.05 V from that of the stack with no layer, for an unknown cause. So the zero of these shifts is unsure by about that much, and those from the blank were mostly more negative than the measured ones.", "threshold_shift_of_all_cells_V": {"mean": -0.454, "standard_error": 0.081, "cells": 127, "mean_from_the_stack_with_no_layer": -0.193}, "r2SCAN": {"vacuum_step_hafnia_less_silica_eV": -0.925, "slab_gap_eV": 3.859, "highest_filled_state_shares": {"Si": 0.0, "O": 0.96, "Hf": 0.04, "Ca": 0.0, "Ga": 0.0}, "lowest_empty_state_shares": {"Si": 0.07, "O": 0.57, "Hf": 0.06, "Ca": 0.05, "Ga": 0.25}, "threshold_shift_V": 0.074, "largest_force_left_eV_per_angstrom": 0.086, "dopants": {"Ca": {"effective_coordination_number": 5.3, "oxygen_bond_angstrom": 2.388, "share_of_its_oxygens_on_Si": 0.4, "share_of_its_oxygens_on_Hf": 0.75}, "Ga": {"effective_coordination_number": 3.64, "oxygen_bond_angstrom": 1.83, "share_of_its_oxygens_on_Si": 0.85, "share_of_its_oxygens_on_Hf": 0.15}}, "Si_O_Si_bridges": 40, "oxygens_on_one_Si": 16, "O_O_bonds": 0}, "structure_from_the_learned_potentials": {"cell_angstrom": [10.5, 10.5, 28.0], "elements": "Si O Si O O O O O O Si O O O O Si Si O Si O Si O O O O Si O Si Si O O Si O O Si Si Si O O O Si O Si O O O Si Si Si Si O O O O O O O O O O O Si Si O O Si O O Si O O O O O O O Hf Hf O O Hf O O O Hf O O Hf O Hf O O Hf O Hf O O Hf Hf O O Hf O O Hf O O O O Hf Hf Hf O O O O O Hf O Hf O O O O O O O O Hf Hf O O O Hf Hf Hf O O O O O O Hf Hf O Ca O O O Ga O Ga O O O Ca Ca O Ca O O Ga Ga", "tags": "000101000011010100011110011110011111011001010010000110010001110111100011112121111121212121212111112212112121222211122122222112111221221212221222111111111111111111", "positions_angstrom": [[9.522, 5.212, 6.247], [1.116, 10.161, 7.457], [8.882, 2.516, 6.24], [2.056, 9.427, 11.662], [2.77, 6.05, 5.414], [7.469, 4.019, 12.416], [8.828, 3.955, 5.463], [6.67, 3.954, 8.813], [2.35, 8.626, 5.532], [1.227, 9.735, 5.868], [0.262, 5.563, 11.913], [1.031, 4.052, 13.965], [7.623, 1.512, 5.973], [4.102, 8.472, 9.788], [9.323, 7.994, 6.186], [3.375, 4.516, 8.992], [2.025, 3.406, 5.152], [4.542, 7.228, 8.697], [2.175, 1.933, 7.203], [3.262, 9.698, 10.498], [8.785, 1.178, 10.254], [0.52, 1.764, 9.096], [4.071, 0.272, 11.546], [5.944, 7.46, 7.879], [6.15, 8.318, 6.499], [4.479, 8.054, 12.391], [0.166, 5.376, 13.543], [10.117, 7.824, 9.275], [2.739, 0.233, 9.355], [8.635, 5.38, 7.614], [1.447, 2.0, 5.745], [7.477, 9.284, 10.282], [6.135, 2.106, 10.741], [5.254, 9.036, 13.41], [3.823, 6.645, 12.876], [9.935, 2.357, 10.165], [1.71, 0.561, 5.024], [4.212, 3.179, 9.335], [6.569, 6.837, 10.975], [3.375, 7.465, 5.983], [9.518, 6.581, 5.404], [8.185, 3.792, 13.867], [7.717, 8.217, 6.079], [4.379, 5.77, 9.347], [3.365, 7.484, 7.608], [2.111, 4.739, 6.128], [1.45, 5.907, 10.852], [8.258, 4.146, 8.59], [6.875, 0.624, 7.139], [3.033, 4.495, 7.424], [9.944, 7.774, 7.693], [3.369, 6.744, 14.423], [3.682, 1.396, 16.577], [5.924, 9.937, 6.591], [8.842, 2.826, 7.838], [9.987, 9.409, 9.686], [4.935, 7.755, 5.527], [0.576, 4.932, 6.626], [10.242, 9.147, 5.498], [0.967, 7.138, 9.884], [8.566, 10.245, 9.541], [5.756, 2.645, 9.288], [5.98, 1.523, 8.131], [8.868, 7.057, 9.93], [7.868, 7.828, 10.978], [9.193, 3.84, 9.921], [8.589, 7.998, 12.38], [1.67, 0.915, 8.355], [10.326, 1.927, 5.868], [8.086, 10.448, 7.984], [2.032, 4.71, 9.907], [2.671, 6.359, 11.805], [5.164, 0.854, 19.352], [1.74, 9.285, 15.71], [1.543, 4.653, 22.971], [10.301, 9.482, 16.66], [8.549, 6.098, 21.441], [9.23, 9.206, 15.028], [7.065, 7.1, 16.669], [6.768, 0.019, 18.37], [7.032, 3.818, 15.024], [1.507, 0.95, 19.41], [6.792, 2.262, 20.965], [10.368, 1.997, 18.754], [1.537, 2.21, 22.908], [5.741, 8.684, 18.813], [3.292, 3.505, 22.547], [3.61, 7.78, 17.013], [6.793, 3.512, 22.551], [2.161, 5.316, 16.738], [5.046, 9.904, 22.967], [3.324, 1.635, 18.724], [10.29, 7.505, 20.95], [3.834, 8.204, 18.997], [9.091, 3.57, 18.556], [1.662, 1.282, 13.843], [7.354, 8.792, 15.733], [3.645, 9.871, 16.27], [6.796, 10.232, 21.154], [8.549, 9.91, 22.965], [7.133, 3.166, 18.866], [3.296, 4.976, 21.156], [3.979, 9.851, 14.163], [6.753, 6.712, 18.616], [10.293, 10.231, 21.144], [6.692, 1.905, 17.375], [3.291, 2.255, 20.96], [9.142, 5.122, 14.059], [5.047, 0.847, 21.445], [10.296, 8.759, 22.534], [1.544, 0.844, 21.433], [10.285, 2.259, 20.954], [10.483, 0.904, 17.13], [1.817, 6.059, 19.348], [8.393, 1.071, 19.273], [8.545, 2.217, 22.917], [5.047, 6.094, 21.444], [9.101, 2.462, 13.919], [3.298, 8.757, 22.538], [6.807, 7.51, 20.959], [3.3, 7.504, 20.955], [3.298, 10.228, 21.147], [5.04, 4.656, 22.976], [5.864, 10.038, 16.437], [5.972, 8.036, 14.465], [1.546, 7.462, 22.903], [3.224, 9.967, 18.252], [1.923, 7.092, 15.879], [5.582, 2.483, 15.611], [8.556, 7.466, 22.916], [6.796, 4.983, 21.162], [4.724, 6.256, 19.196], [8.544, 0.851, 21.439], [1.546, 6.09, 21.437], [3.105, 4.821, 18.472], [5.039, 2.212, 22.921], [8.478, 6.318, 19.36], [5.052, 7.463, 22.914], [8.546, 4.66, 22.972], [10.295, 4.977, 21.151], [4.416, 3.343, 18.765], [6.802, 8.76, 22.543], [10.292, 3.506, 22.543], [1.547, 9.904, 22.958], [5.553, 5.791, 15.334], [0.339, 7.59, 17.127], [6.601, 4.811, 18.019], [5.22, 1.931, 13.779], [0.316, 2.424, 13.259], [4.385, 3.948, 15.85], [5.672, 1.151, 12.184], [6.349, 10.072, 12.874], [1.766, 3.19, 18.263], [4.971, 5.476, 12.946], [2.297, 3.147, 15.649], [10.313, 5.702, 18.387], [8.313, 9.431, 17.484], [10.452, 8.645, 13.08], [0.658, 6.75, 14.259], [0.299, 2.468, 11.496], [2.745, 0.164, 12.929], [6.466, 5.375, 11.94]]}, "structure_after_r2SCAN": {"cell_angstrom": [10.5, 10.5, 28.0], "elements": "Si O Si O O O O O O Si O O O O Si Si O Si O Si O O O O Si O Si Si O O Si O O Si Si Si O O O Si O Si O O O Si Si Si Si O O O O O O O O O O O Si Si O O Si O O Si O O O O O O O Hf Hf O O Hf O O O Hf O O Hf O Hf O O Hf O Hf O O Hf Hf O O Hf O O Hf O O O O Hf Hf Hf O O O O O Hf O Hf O O O O O O O O Hf Hf O O O Hf Hf Hf O O O O O O Hf Hf O Ca O O O Ga O Ga O O O Ca Ca O Ca O O Ga Ga", "tags": "000101000011010100011110011110011111011001010010000110010001110111100011112121111121212121212111112212112121222211122122222112111221221212221222111111111111111111", "positions_angstrom": [[9.522, 5.212, 6.247], [1.116, 10.161, 7.457], [8.882, 2.516, 6.24], [2.217, 9.384, 11.638], [2.77, 6.05, 5.414], [7.753, 3.874, 12.381], [8.828, 3.955, 5.463], [6.67, 3.954, 8.813], [2.35, 8.626, 5.532], [1.227, 9.735, 5.868], [0.46, 5.697, 11.85], [1.279, 3.995, 13.802], [7.623, 1.512, 5.973], [4.17, 8.512, 9.73], [9.323, 7.994, 6.186], [3.404, 4.503, 8.971], [2.025, 3.406, 5.152], [4.542, 7.228, 8.697], [2.175, 1.933, 7.203], [3.37, 9.748, 10.46], [8.756, 1.132, 10.248], [0.503, 1.744, 9.093], [4.189, 0.33, 11.475], [5.944, 7.46, 7.879], [6.15, 8.318, 6.499], [4.878, 8.023, 12.161], [0.433, 5.34, 13.469], [10.265, 7.863, 9.249], [2.765, 0.254, 9.334], [8.635, 5.38, 7.614], [1.447, 2.0, 5.745], [7.571, 9.121, 10.204], [6.138, 2.274, 10.776], [5.579, 9.066, 13.178], [4.146, 6.636, 12.622], [9.906, 2.321, 10.166], [1.71, 0.561, 5.024], [4.208, 3.153, 9.293], [6.801, 6.557, 10.723], [3.375, 7.465, 5.983], [9.518, 6.581, 5.404], [8.426, 3.8, 13.863], [7.717, 8.217, 6.079], [4.396, 5.761, 9.32], [3.365, 7.484, 7.608], [2.111, 4.739, 6.128], [1.63, 5.978, 10.761], [8.258, 4.146, 8.59], [6.875, 0.624, 7.139], [3.033, 4.495, 7.424], [9.944, 7.774, 7.693], [3.714, 6.752, 14.16], [4.244, 1.268, 16.353], [5.924, 9.937, 6.591], [8.842, 2.826, 7.838], [10.068, 9.437, 9.674], [4.935, 7.755, 5.527], [0.576, 4.932, 6.626], [10.242, 9.147, 5.498], [1.173, 7.223, 9.785], [8.592, 10.194, 9.525], [5.755, 2.655, 9.276], [5.98, 1.523, 8.131], [9.173, 7.04, 10.076], [7.95, 7.689, 10.956], [9.183, 3.818, 9.919], [8.462, 7.897, 12.455], [1.67, 0.915, 8.355], [10.326, 1.927, 5.868], [8.086, 10.448, 7.984], [2.063, 4.695, 9.874], [2.911, 6.43, 11.621], [5.855, 0.697, 19.051], [2.34, 9.232, 15.488], [2.284, 4.484, 22.655], [10.891, 9.514, 16.26], [9.289, 5.929, 21.125], [9.824, 9.201, 14.619], [7.643, 7.025, 16.279], [7.409, -0.136, 18.026], [7.238, 3.961, 14.956], [2.175, 0.78, 19.088], [7.532, 2.093, 20.649], [11.05, 1.879, 18.461], [2.278, 2.04, 22.592], [6.395, 8.501, 18.483], [4.033, 3.336, 22.231], [4.2, 7.532, 16.68], [7.534, 3.343, 22.235], [2.313, 5.221, 16.461], [5.787, 9.734, 22.651], [4.003, 1.446, 18.47], [11.031, 7.336, 20.634], [4.467, 7.917, 18.68], [9.818, 3.463, 18.299], [1.874, 1.282, 13.78], [7.929, 8.7, 15.314], [4.3, 9.693, 16.045], [7.537, 10.063, 20.838], [9.29, 9.741, 22.649], [7.883, 3.032, 18.589], [4.037, 4.807, 20.839], [4.315, 9.86, 13.931], [7.469, 6.578, 18.258], [11.034, 10.062, 20.828], [7.323, 1.816, 17.084], [4.032, 2.086, 20.644], [9.406, 5.119, 13.959], [5.787, 0.677, 21.129], [11.037, 8.59, 22.217], [2.285, 0.674, 21.117], [11.026, 2.09, 20.638], [11.157, 0.94, 16.738], [2.701, 6.024, 18.97], [9.118, 0.917, 18.935], [9.285, 2.048, 22.601], [5.787, 5.925, 21.128], [9.313, 2.46, 14.056], [4.038, 8.588, 22.222], [7.547, 7.341, 20.643], [4.041, 7.334, 20.639], [4.039, 10.059, 20.831], [5.781, 4.486, 22.659], [6.468, 9.933, 16.173], [6.23, 8.123, 14.318], [2.287, 7.293, 22.587], [3.924, 9.753, 18.001], [2.332, 7.022, 15.666], [5.901, 2.602, 15.713], [9.297, 7.297, 22.6], [7.536, 4.814, 20.846], [5.482, 6.068, 18.866], [9.285, 0.681, 21.123], [2.286, 5.92, 21.121], [3.828, 4.634, 17.932], [5.78, 2.043, 22.605], [9.179, 6.19, 19.04], [5.792, 7.294, 22.598], [9.286, 4.491, 22.656], [11.036, 4.808, 20.835], [5.121, 3.147, 18.348], [7.542, 8.591, 22.227], [11.032, 3.337, 22.227], [2.288, 9.734, 22.642], [5.821, 5.94, 15.128], [0.848, 7.667, 16.922], [7.326, 4.652, 17.734], [5.492, 2.028, 13.874], [0.458, 2.357, 13.253], [4.63, 4.134, 15.978], [5.785, 1.27, 12.234], [6.604, 10.178, 12.657], [2.475, 3.048, 17.972], [5.197, 5.385, 12.693], [2.528, 2.982, 15.503], [11.094, 5.694, 18.153], [8.912, 9.356, 17.041], [10.614, 8.363, 12.656], [0.969, 6.71, 14.138], [0.25, 2.413, 11.503], [2.906, 0.089, 12.925], [6.698, 5.109, 11.737]]}, "run_times": ["melt and quench of 2 cells with the learned potential PET-MAD, 64 runs (162 atoms): 1,924 to 5,153 s each on 4 vCPUs (AMD EPYC, Intel Xeon).", "r²SCAN relaxation, 127 runs (162 atoms): 104 to 951 s each on 16 vCPUs (AMD EPYC, Intel Xeon).", "HSE06 single point, 4 runs (162 atoms): 453 to 1,264 s each on 16 vCPUs (AMD EPYC, Intel Xeon)."]}